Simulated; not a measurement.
{"material": "amorphous SiO₂/largely crystalline HfO₂ with an oxide layer of 75% Tc and 25% Nb", "family": "dipole layers between amorphous silica and largely crystalline hafnia", "design": {"dopant": "Nb", "codopant": "Tc", "share": 75}, "added_cations_1e14_per_cm2": {"Nb": 1.81, "Tc": 5.44}, "method": "Learned potentials made this structure. NEP89 quenched the two films, and PET-MAD relaxed them, and then, with every mass set to 25 u, melted the middle of the stack at 5000 K, held it at 3200 K for 4.5 ps, cooled it to 1400 K in 9 ps and then to 100 K, and relaxed it. r²SCAN at 500 eV (PAW, Γ point, dipole correction) then relaxed it for up to 12 steps, towards 0.12 eV/Å. Atoms tagged 0 stayed where the potentials put them, and those tagged 2 moved as one body. The undoped stacks' and crystalline oxides' values were calculated beforehand in the DFT code, with the same PAW files. A threshold shift is the vacuum step of a blank, which is the same stack with a layer of HfO₂, less this stack's. In trials with Tc alone, no chain of bonds joined the silica to the hafnia in 8 of 11 cells. The shift of such a cell is that of two separate faces with the oxide between them, and not of a bonded gate stack.", "check_against_measurements": "This method missed its check: for six elements, differences between mean shifts were 0.32 V off, where 0.25 was allowed and predicting no change gives 0.44. That supports a large change's direction, and not its size. The other quantities are unchecked. No measured shift was compared for Nb. No measured shift was compared for Tc.", "limits": "There is no silicon channel, gate metal or fixed charge, and the layer was put at the interface by hand. The potentials have no explicit long-range electrostatics. PET-MAD's energies favour large dipoles more than r²SCAN's do, so it probably exaggerates differences between layers. The slab's free faces can set its gap. The melt's height is fixed by an assumed volume for each oxide, which the added thickness mostly repeats.", "note": "This is one small glass. Its step scatters from glass to glass by 0.6 to 1.2 V, depending on the layer, so only the mean of many is a prediction. A state's shares are as the DFT code divides it among the atoms, and another division would give other shares.", "zero_of_the_shifts": "The blank only adds HfO₂ to HfO₂, which should shift nothing, yet its vacuum step lies 0.26 ± 0.05 V from that of the stack with no layer, for an unknown cause. So the zero of these shifts is unsure by about that much, and those from the blank were mostly more negative than the measured ones.", "left_out_of_the_mean_because": "the gap was under 0.2 eV", "r2SCAN": {"vacuum_step_hafnia_less_silica_eV": -1.991, "slab_gap_eV": 0.052, "highest_filled_state_shares": {"O": 0.94, "Si": 0.05, "Hf": 0.0, "Tc": 0.0, "Nb": 0.0}, "lowest_empty_state_shares": {"O": 0.46, "Si": 0.0, "Hf": 0.02, "Tc": 0.51, "Nb": 0.01}, "threshold_shift_V": 0.301, "largest_force_left_eV_per_angstrom": 0.363, "dopants": {"Nb": {"effective_coordination_number": 4.99, "oxygen_bond_angstrom": 1.942, "share_of_its_oxygens_on_Si": 0.0, "share_of_its_oxygens_on_Hf": 0.82}, "Tc": {"effective_coordination_number": 3.95, "oxygen_bond_angstrom": 1.733, "share_of_its_oxygens_on_Si": 0.04, "share_of_its_oxygens_on_Hf": 0.5}}, "Si_O_Si_bridges": 47, "oxygens_on_one_Si": 3, "O_O_bonds": 0}, "structure_from_the_learned_potentials": {"cell_angstrom": [10.5, 10.5, 32.0], "elements": "O O O O O O O O O Si O O Si Si O Si Si Si O O O O O O O Si O O O O O Si O O O O O O O O O O Si Si Si O Si O O O Si O O O Si Si O O Si Si Si O Si O Si Si O O Si O Si Si O Hf O O O O O O O Hf Hf O O O Hf Hf O Hf O O O Hf Hf O Hf O O O Hf O O O O O O Hf O O O O Hf O O Hf O Hf Hf O O O O Hf O Hf O O O O O Hf O Hf Hf O Hf Hf O Hf O Hf O O O Tc O O Tc O O Tc O Tc O O O Tc O Nb O O O O O O Tc O O O O O O O Nb O O O", "tags": "1001000100101011101011011101100011011110001100100000001011101111101100002221211212211121211222111111121212112122211111221221121112222212212221221111111111111111111111111111111111", "positions_angstrom": [[2.264, 2.512, 10.31], [7.977, 2.748, 7.027], [0.426, 9.484, 7.609], [9.993, 0.773, 14.243], [2.584, 2.646, 5.899], [4.185, 0.449, 6.36], [9.515, 9.741, 5.422], [1.518, 5.654, 9.935], [2.039, 4.202, 7.926], [7.746, 1.691, 8.222], [0.156, 10.025, 12.176], [6.371, 1.012, 7.766], [3.242, 1.844, 9.219], [0.568, 9.525, 5.983], [5.545, 4.271, 13.373], [5.068, 4.336, 9.332], [1.403, 6.088, 11.506], [9.56, 9.828, 8.397], [6.495, 10.372, 10.534], [1.297, 8.131, 5.485], [8.473, 6.126, 10.289], [4.408, 2.932, 8.724], [8.597, 4.931, 5.785], [0.926, 7.752, 11.114], [7.546, 2.158, 9.762], [2.074, 2.985, 11.858], [0.085, 3.268, 6.397], [7.75, 5.664, 12.74], [6.262, 6.269, 14.841], [8.351, 9.051, 7.641], [9.152, 0.88, 8.227], [5.559, 10.349, 7.018], [3.528, 2.599, 12.575], [10.354, 5.787, 12.134], [2.138, 6.81, 7.661], [4.045, 0.586, 9.865], [9.658, 9.403, 9.916], [6.102, 2.062, 11.977], [1.856, 4.521, 12.116], [9.245, 4.48, 8.369], [2.243, 1.184, 8.052], [7.773, 6.522, 7.736], [8.889, 6.362, 11.838], [4.118, 7.698, 12.173], [9.147, 3.828, 6.861], [1.614, 5.299, 5.602], [5.004, 3.239, 12.244], [8.038, 7.598, 5.4], [1.598, 0.23, 5.65], [6.657, 4.666, 8.996], [1.607, 3.85, 6.407], [4.051, 5.562, 8.919], [10.165, 6.702, 6.765], [6.602, 9.758, 5.879], [7.177, 1.272, 11.078], [1.216, 6.734, 6.326], [8.601, 1.166, 11.941], [5.465, 6.808, 12.365], [5.061, 9.815, 9.874], [2.69, 1.112, 6.482], [6.235, 5.754, 13.312], [2.88, 6.703, 12.015], [10.209, 8.733, 11.281], [4.452, 8.682, 10.878], [10.105, 0.987, 12.54], [8.066, 5.465, 8.917], [4.932, 4.158, 10.924], [8.945, 7.991, 12.01], [8.619, 6.443, 6.364], [5.19, 9.317, 8.25], [2.451, 5.576, 8.674], [8.099, 9.102, 6.03], [5.552, 3.891, 24.783], [4.083, 7.392, 26.17], [2.787, 2.145, 26.545], [3.75, 2.293, 16.656], [5.229, 9.141, 26.596], [7.033, 7.068, 20.588], [5.992, 0.452, 21.244], [8.082, 3.893, 24.593], [6.85, 5.805, 22.77], [6.669, 5.641, 25.074], [1.418, 2.144, 25.07], [1.321, 2.383, 22.91], [3.146, 8.721, 20.578], [4.129, 7.304, 16.552], [1.42, 9.143, 25.068], [2.897, 3.886, 22.468], [10.48, 2.141, 26.597], [3.781, 8.044, 18.675], [8.433, 9.266, 21.126], [2.788, 9.146, 26.543], [2.786, 5.647, 26.544], [4.082, 0.391, 26.173], [5.695, 2.571, 21.398], [3.905, 1.891, 21.863], [2.675, 7.353, 22.358], [6.119, 1.728, 16.992], [5.365, 1.618, 14.437], [0.066, 4.0, 16.845], [7.336, 8.468, 19.153], [2.833, 7.393, 24.586], [1.432, 8.991, 22.791], [5.227, 5.641, 26.596], [4.815, 4.259, 22.333], [8.037, 5.644, 26.55], [9.898, 0.515, 22.088], [5.399, 5.89, 21.099], [0.302, 3.894, 24.784], [9.85, 2.556, 20.482], [0.304, 7.394, 24.783], [10.481, 9.143, 26.596], [9.333, 7.393, 26.176], [2.286, 8.91, 17.352], [1.948, 6.773, 18.833], [5.895, 6.247, 16.731], [5.173, 9.427, 19.172], [3.256, 8.75, 15.455], [4.081, 3.891, 26.174], [8.083, 0.393, 24.591], [4.048, 1.554, 19.201], [8.039, 2.145, 26.551], [8.084, 7.392, 24.592], [4.111, 0.093, 20.536], [1.817, 5.605, 22.986], [6.67, 2.143, 25.076], [6.683, 2.295, 19.329], [2.996, 5.632, 20.893], [4.924, 6.548, 19.131], [2.832, 0.393, 24.587], [5.554, 0.393, 24.784], [9.335, 0.392, 26.174], [0.304, 0.393, 24.78], [1.418, 5.645, 25.07], [0.473, 8.082, 18.086], [5.229, 2.142, 26.6], [6.67, 9.143, 25.073], [7.716, 0.296, 22.41], [5.556, 7.392, 24.782], [9.332, 3.892, 26.177], [8.038, 9.145, 26.548], [7.901, 7.428, 22.424], [2.83, 3.893, 24.589], [10.48, 5.643, 26.598], [1.822, 3.429, 20.746], [9.647, 5.276, 16.261], [1.144, 8.932, 14.738], [9.48, 5.008, 14.627], [0.679, 1.911, 21.266], [0.109, 6.772, 16.53], [5.388, 4.383, 17.242], [10.131, 9.694, 15.117], [2.692, 4.133, 18.296], [7.726, 1.152, 17.539], [0.74, 2.109, 12.369], [8.958, 8.594, 14.71], [5.217, 4.073, 19.97], [1.889, 5.002, 19.493], [4.561, 7.23, 22.275], [10.429, 9.15, 21.534], [7.019, 2.166, 22.842], [6.771, 7.842, 17.429], [1.72, 0.743, 20.553], [3.864, 8.478, 13.613], [9.892, 7.419, 22.052], [4.768, 9.982, 16.216], [4.283, 1.074, 15.577], [7.933, 10.455, 18.789], [2.873, 0.451, 14.801], [0.214, 4.956, 19.443], [0.6, 9.063, 19.877], [9.139, 7.829, 18.696], [8.061, 5.35, 16.97], [8.876, 2.341, 17.696], [5.153, 2.943, 18.408], [10.314, 9.743, 16.844], [6.881, 9.093, 23.033], [8.122, 0.312, 16.114]]}, "structure_after_r2SCAN": {"cell_angstrom": [10.5, 10.5, 32.0], "elements": "O O O O O O O O O Si O O Si Si O Si Si Si O O O O O O O Si O O O O O Si O O O O O O O O O O Si Si Si O Si O O O Si O O O Si Si O O Si Si Si O Si O Si Si O O Si O Si Si O Hf O O O O O O O Hf Hf O O O Hf Hf O Hf O O O Hf Hf O Hf O O O Hf O O O O O O Hf O O O O Hf O O Hf O Hf Hf O O O O Hf O Hf O O O O O Hf O Hf Hf O Hf Hf O Hf O Hf O O O Tc O O Tc O O Tc O Tc O O O Tc O Nb O O O O O O Tc O O O O O O O Nb O O O", "tags": "1001000100101011101011011101100011011110001100100000001011101111101100002221211212211121211222111111121212112122211111221221121112222212212221221111111111111111111111111111111111", "positions_angstrom": [[2.297, 2.541, 10.291], [7.977, 2.748, 7.027], [0.426, 9.484, 7.609], [9.948, 0.917, 14.223], [2.584, 2.646, 5.899], [4.185, 0.449, 6.36], [9.515, 9.741, 5.422], [1.543, 5.707, 9.957], [2.039, 4.202, 7.926], [7.746, 1.691, 8.222], [0.043, 9.996, 12.378], [6.371, 1.012, 7.766], [3.258, 1.851, 9.195], [0.568, 9.525, 5.983], [5.561, 4.301, 13.352], [5.072, 4.336, 9.308], [1.431, 6.131, 11.525], [9.56, 9.828, 8.397], [6.496, 10.388, 10.525], [1.297, 8.131, 5.485], [8.517, 6.078, 10.301], [4.416, 2.934, 8.703], [8.597, 4.931, 5.785], [0.937, 7.811, 11.163], [7.522, 2.188, 9.75], [2.102, 3.01, 11.827], [0.085, 3.268, 6.397], [7.787, 5.675, 12.766], [6.288, 6.291, 14.832], [8.351, 9.051, 7.641], [9.152, 0.88, 8.227], [5.559, 10.349, 7.018], [3.536, 2.625, 12.582], [10.39, 5.84, 12.184], [2.138, 6.81, 7.661], [4.054, 0.601, 9.868], [9.72, 9.497, 9.954], [6.104, 2.066, 11.998], [1.871, 4.54, 12.119], [9.245, 4.48, 8.369], [2.243, 1.184, 8.052], [7.773, 6.522, 7.736], [8.91, 6.357, 11.836], [4.158, 7.731, 12.165], [9.147, 3.828, 6.861], [1.614, 5.299, 5.602], [5.014, 3.256, 12.234], [8.038, 7.598, 5.4], [1.598, 0.23, 5.65], [6.657, 4.666, 8.996], [1.607, 3.85, 6.407], [4.051, 5.562, 8.919], [10.165, 6.702, 6.765], [6.602, 9.758, 5.879], [7.152, 1.297, 11.049], [1.216, 6.734, 6.326], [8.592, 1.2, 11.892], [5.488, 6.816, 12.352], [5.065, 9.828, 9.854], [2.69, 1.112, 6.482], [6.262, 5.772, 13.299], [2.883, 6.764, 12.086], [10.194, 8.756, 11.299], [4.467, 8.689, 10.863], [10.069, 1.067, 12.515], [8.066, 5.465, 8.917], [4.934, 4.153, 10.905], [8.917, 7.991, 11.963], [8.619, 6.443, 6.364], [5.19, 9.317, 8.25], [2.451, 5.576, 8.674], [8.099, 9.102, 6.03], [5.588, 3.815, 24.815], [4.119, 7.316, 26.203], [2.823, 2.069, 26.578], [3.595, 2.51, 16.625], [5.265, 9.065, 26.628], [7.092, 7.159, 20.588], [6.078, 0.505, 21.27], [8.118, 3.817, 24.625], [6.884, 5.8, 22.722], [6.705, 5.565, 25.106], [1.454, 2.068, 25.103], [1.363, 2.18, 22.93], [3.208, 8.944, 20.43], [4.192, 7.467, 16.536], [1.456, 9.067, 25.1], [2.928, 3.734, 22.569], [10.516, 2.065, 26.629], [3.875, 8.241, 18.586], [8.517, 9.245, 21.169], [2.824, 9.07, 26.575], [2.822, 5.571, 26.576], [4.118, 0.315, 26.205], [5.758, 2.637, 21.434], [3.943, 1.934, 21.85], [2.65, 7.318, 22.488], [5.905, 1.918, 17.1], [5.376, 1.849, 14.526], [0.102, 4.2, 17.09], [7.357, 8.63, 19.193], [2.869, 7.317, 24.618], [1.492, 9.008, 22.799], [5.263, 5.565, 26.628], [4.758, 4.331, 22.32], [8.073, 5.568, 26.582], [9.868, 0.582, 22.062], [5.476, 5.973, 21.092], [0.338, 3.818, 24.816], [9.613, 2.78, 20.713], [0.34, 7.318, 24.815], [10.517, 9.067, 26.628], [9.369, 7.317, 26.208], [2.296, 9.069, 17.267], [1.925, 6.825, 18.526], [5.908, 6.351, 16.71], [5.306, 9.588, 19.09], [3.347, 8.917, 15.395], [4.117, 3.814, 26.206], [8.119, 0.317, 24.624], [3.899, 1.619, 19.193], [8.075, 2.069, 26.583], [8.12, 7.316, 24.624], [4.242, 0.167, 20.493], [1.9, 5.518, 23.02], [6.706, 2.067, 25.108], [6.564, 2.315, 19.333], [2.803, 5.842, 20.803], [4.856, 6.705, 19.219], [2.868, 0.317, 24.619], [5.59, 0.317, 24.816], [9.371, 0.316, 26.207], [0.34, 0.317, 24.812], [1.454, 5.568, 25.102], [0.451, 8.338, 17.914], [5.265, 2.066, 26.633], [6.706, 9.066, 25.105], [7.774, 0.287, 22.457], [5.592, 7.316, 24.815], [9.368, 3.816, 26.21], [8.074, 9.069, 26.581], [7.998, 7.415, 22.44], [2.866, 3.817, 24.621], [10.516, 5.567, 26.63], [1.648, 3.552, 20.899], [9.625, 5.342, 16.33], [1.279, 8.9, 14.579], [9.504, 4.91, 14.724], [0.553, 2.118, 21.274], [0.006, 6.906, 16.484], [5.177, 4.578, 17.318], [10.273, 9.732, 14.81], [2.62, 4.101, 18.528], [7.565, 1.302, 17.811], [0.751, 2.114, 12.301], [9.04, 8.678, 14.468], [5.28, 4.146, 19.999], [1.812, 5.289, 19.443], [4.514, 7.279, 22.194], [10.495, 9.199, 21.522], [7.036, 2.147, 22.893], [6.75, 7.892, 17.52], [1.26, 0.97, 20.241], [3.978, 8.564, 13.586], [10.004, 7.454, 22.061], [4.783, 10.147, 16.271], [4.296, 1.268, 15.653], [8.015, 10.648, 19.066], [2.936, 0.556, 14.819], [0.144, 5.158, 19.633], [0.677, 8.958, 19.879], [9.141, 8.142, 18.558], [8.035, 5.402, 17.03], [8.794, 2.409, 17.642], [4.938, 3.081, 18.386], [10.301, 9.877, 16.544], [6.952, 9.048, 23.048], [7.656, 0.325, 16.437]]}, "run_times": ["melt and quench of 2 cells with the learned potential PET-MAD, 64 runs (178 atoms): 2,289 to 5,426 s each on 4 vCPUs (AMD EPYC, Intel Xeon).", "r²SCAN relaxation, 127 runs (178 atoms): 216 to 880 s each on 16 vCPUs (AMD EPYC, Intel Xeon).", "HSE06 single point, 4 runs (178 atoms): 954 to 1,669 s each on 16 vCPUs (AMD EPYC, Intel Xeon)."]}